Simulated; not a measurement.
{"formula": "La3Y2Sn3", "space_group": "P6_3/mcm", "property": "Mössbauer parameters", "of": {"nucleus": "119Sn"}, "method": {"name": "r²SCAN", "program": "dft", "known_error": "In our tests its isomer shifts missed 27 measured ones by 0.12 mm/s on average, and its splittings were typically a quarter off, and too large for tin(II)."}, "notes": ["The parameters are for atoms at rest. Velocities are for the γ ray of 23.87 keV. The splitting has the sign of eQVzz, for the excited level's tabulated quadrupole moment Q of −132 mb (Stone, IAEA, INDC(NDS)-0833, 2021).", "The hyperfine field rests on the calculated magnetic order, leaves out its orbital and dipolar parts, and isn't given as a value. At Sb in Pd₂MnSb it was 15% too large (Phys. Rev. C 13, OSTI 7362589).", "The isomer shift is against CaSnO₃ or SnO₂, from the density at the nucleus by a straight line that is fitted to the measured shifts of 27 sites. How well it ranks similar crystals hasn't been tested.", "Spin–orbit coupling is left out, which can move the gradients at and beside Sn. In our tests it moved some heavy elements' by next to nothing, and Bi's in Bi₂Se₃ by over half.", "The gradients are those of the magnetic state, whose order, uneven filling of the orbitals or slight distortion can give a site a gradient or an asymmetry that the structure's symmetry forbids.", "The remaining notes are on the crystal's structure and ground state.", "r²SCAN can give a metal moments that are too large, or that the real one lacks, and can choose the wrong order."], "structure": {"cell": {"a": 9.367, "c": 6.776}, "sites": [["La", "6g", 0.2564, 0, 0.25], ["Y", "4d", "1/3", "2/3", 0], ["Sn", "6g", 0.6075, 0, 0.25]], "relaxed_in": "r²SCAN", "starting_structure": "a calculated one from the Alexandria database"}, "values": {"sites": {"Sn": {"isomer_shift_mm_per_s": 1.84, "quadrupole_splitting_mm_per_s": -0.8, "Vzz_1e21_V_per_m2": 8.82, "asymmetry": 0.77, "Vzz_axis": "along c", "contact_hyperfine_field_T": null}}}, "ground_state": {"method": "r²SCAN", "program": "dft", "energy_above_hull_meV_per_atom": 15, "magnetic_order": "ferromagnetic"}, "notes_on_the_results": {"notes": ["At Sn the calculation gives a contact hyperfine field of −10.7 T, counted as positive along the crystal's net spin moment.", "By Löwdin's projections, Sn's valence shell holds 1.38 s and 3.21 p electrons, of which the p orbital along the axis of Vzz holds 1.02 electrons, and the two across it 1.10 each on average. These counts move charge from anions to cations, so they compare only between sites with like neighbours, and to about 0.03 electron. In our tests an imbalance of under 0.2 electron followed the gradient poorly. In a few test crystals an s electron was worth about +3.6 mm/s of shift, and a p electron −0.4."]}, "run_times": {"this_property": ["r²SCAN single point with electric field gradients, 2 runs (16 atoms, spin-polarised): 58 s (216 k-points) and 85 s (490 k-points) on 16 vCPUs (AMD EPYC).", "r²SCAN single point (16 atoms, 216 k-points, spin-polarised): 73 s on 16 vCPUs (AMD EPYC).", "Together these used 58 vCPU-minutes."]}}